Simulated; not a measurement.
{"formula": "BaSrBi4", "space_group": "Pm", "property": "optical response and colour of a metal", "method": {"name": "r²SCAN+rVV10", "program": "dft", "known_error": "In our tests on 21 metals, its reflectance near 633 nm missed the measured one by 4 percentage points in the median, but by 19 to 28 in copper, TiN and AuAl₂, and in an earlier test by 38 in VN."}, "notes": ["The spectrum is that of independent particles, without local fields or spin–orbit coupling. The free electrons' damping isn't calculated, but taken as 0.1 eV. The transitions between bands are smeared by 0.1 eV, and their lifetimes, which would smooth peaks and dips, are left out.", "A reflectance is a flat surface's at normal incidence, and the colour is that of its mirror reflection in daylight. They and ε are means over polarisations. The film is free-standing and has that mean ε, and the sunlight is AM1.5G. The sphere is far smaller than the wavelength, and a value for a range is a mean over photon energy.", "The lowest plasmon is taken as the first energy at which ε₁ rises through zero with an ε₂ under 2, or under 5 if that zero is sharp. The strongest peak of energy loss can lie far higher. Over 8 eV ε₁ often grazes zero, so the plasmon can be many eV wide, and another zero could have counted. Its energy hasn't been tested against measurement."], "structure": {"cell": {"a": 5.088, "b": 4.583, "c": 9.43, "beta": 103.21}, "sites": [["Ba", "1a", 0, 0, 0], ["Sr", "1b", 0.1715, 0.5, 0.4121], ["Bi", "1a", 0.389, 0, 0.7186], ["Bi", "1a", 0.6401, 0, 0.337], ["Bi", "1b", 0.546, 0.5, 0.107], ["Bi", "1b", 0.7739, 0.5, 0.6779]], "relaxed_in": "r²SCAN+rVV10", "starting_structure": "a guess, made by putting other elements into another crystal's structure, and relaxing or resizing it with learned potentials"}, "values": {"unscreened_plasma_energy_of_free_electrons_eV": 1.7, "least_unscreened_plasma_energy_over_polarisations_eV": 0.93, "polarisation_of_plasmon_and_onset": "in the direction in which the crystal conducts best", "lowest_plasmon_eV": 11.12, "interband_onset_eV": null, "reflectance_percent": {"450 nm": 54, "550 nm": 52, "633 nm": 53, "650 nm": 53}, "permittivity_at_633_nm": {"ε1": 4.1, "ε2": 23}, "interband_ε2": {"0.5 eV": 19, "0.75 eV": 20, "1 eV": 19, "1.25 eV": 25, "1.5 eV": 23, "2 eV": 22, "3 eV": 12, "5 eV": 5.5}, "colour_CIELAB": {"L*": 77, "a*": 1, "b*": -1, "C*": 1}, "sunlight_absorbed_by_an_opaque_piece_percent": 49, "daylight_through_a_10_nm_film_percent": 23, "width_of_hyperbolic_range_eV": 0.0, "absorption_of_a_small_sphere_in_water_um2_per_um3": {"400 to 700 nm": 14, "700 to 1350 nm": 3.8}, "mean_interband_ε2_from_800_to_2500_nm": 22}, "ground_state": {"method": "r²SCAN+rVV10", "program": "dft", "energy_above_hull_meV_per_atom": 3, "magnetic_order": "none"}, "notes_on_the_results": {"notes": ["The free electrons' plasma energy is 1.70 eV (2.3 along b, 1.6 at 5° from a and 0.9 nearly perpendicular to the ab plane). The plasmon is given for light polarised in the direction in which the crystal conducts best. That polarisation's ε₁ first rises through zero at 0.30 eV, but with an ε₂ of 48 that is too damped to count as a plasmon. The lowest zero that is sharp, or has little loss, is the plasmon at 11.12 eV.", "Up to 8 eV, the mean ε₂ of the transitions between bands has a local peak of 25 at 1.3 eV. For light polarised in the direction in which the crystal conducts best, the ε₂ of the transitions between bands is already over 1 at 0.3 eV, the lowest energy that is looked at, so no onset is given. A clear window, in which it stays under 1 just above the plasmon, is looked for only where the plasmon lies under 5 eV.", "At 633 nm, by axis, ε is −4.4 + 30i along b, 5.9 + 20i at 17° from c and 11 + 18i at 30° from a. Depending on the polarisation, the reflectance runs from 45 to 63%, a contrast of 17 points by the unrounded values.", "The absorption of a small sphere of it in water has no strong, clear peak between 0.5 and 5 eV, but rises to 99 μm² per μm³ by 5 eV. The sphere's plasmon needs ε₁ near −3.5 and a small ε₂.", "From 1.86 eV to 4.33 eV, ε₁ is negative for one polarisation and positive for another. But to count as hyperbolic it has to be larger in size than ε₂ in both, and no such range is 0.05 eV wide. Within that stretch it comes nearest at 2.52 eV, where ε is −5.9 + 20i along b and 4.9 + 17i at 45° from a.", "The remaining notes are on the crystal's structure and ground state.", "Spin–orbit coupling takes the ground state's density of states at the Fermi level from 0.17 to 0.23 per eV per atom."]}, "run_times": {"this_property": ["r²SCAN+rVV10 single point with independent-particle optics (6 atoms, 280 k-points, 140-point k-mesh for the optics, 108 bands, k·p interpolation between the k-points): 2.3 min on 4 vCPUs (AMD EPYC)."]}}